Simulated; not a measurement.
{"formula": "K2PbGeBr6", "space_group": "R3", "property": "orbital make-up of the electronic states", "method": {"name": "r²SCAN+rVV10, with Löwdin's projections of the states", "program": "our DFT code", "known_error": "In our tests on 61 crystals, our DFT code and VASP agreed within 0.05 eV on a centre and 1 point on a share nine times in ten, but another choice of orbitals often changes a share by 10 to 60% of itself, and typically moves a centre by 0.1 eV, or by 0.3 for an early metal's d and 0.7 for a metal's p."}, "notes": ["Our DFT code projects the states on free atoms' orbitals, made orthogonal by Löwdin's method, and our own script averages over energy, so counts and shares are approximate.", "A shell's centre is the mean energy of the middle 80% of its filled states, over all its element's atoms, and its marks are the means around their 10% and 90% points. Its count includes its share of the bonds, so a formally empty shell has one too.", "Energies are from the valence-band top, and states are counted down to −17 eV. A shell may have gaps between its marks, so its centre is a mean and needn't be a level. Weight in a distant band can pull a mark far out, and the centre too.", "The shares of the highest filled and the lowest empty state are means over any states that are degenerate with them. Those within 0.3 eV can differ, since a flatter band nearby can outweigh that state.", "The rest of the states lies in shells that aren't named, such as most elements' outer s, or in no orbital, as between the atoms. Most metals' empty p shells aren't projected on, so their neighbours' counts and shares take in part of that weight.", "These states are calculated without spin–orbit coupling, which would split Br 4p and Pb 6p.", "The remaining notes are on the crystal's structure and ground state.", "Without spin–orbit coupling, the gap in r²SCAN+rVV10 of a halide of Tl or Pb is typically about 10% too narrow.", "With spin–orbit coupling a gap in r²SCAN+rVV10 is usually too narrow, so it needn't be nearer the real one than the gap without."], "structure": {"cell": {"a": 7.859, "c": 19.363}, "sites": [["K", "3a", 0, 0, 0], ["K", "3a", 0, 0, 0.4979], ["Pb", "3a", 0, 0, 0.2185], ["Ge", "3a", 0, 0, 0.7166], ["Br", "9b", 0.0035, 0.4055, 0.4594], ["Br", "9b", 0.0811, 0.7227, 0.2974]], "relaxed_in": "r²SCAN+rVV10", "starting_structure": "a calculated one from the Alexandria database"}, "values": {"filled_shells": {"K 3p": {"electrons_per_atom": 6.0, "centre_eV": -13.38, "lower_mark_eV": -13.4, "upper_mark_eV": -13.3}, "Pb 6s": {"electrons_per_atom": 2.0, "centre_eV": -7.39, "lower_mark_eV": -9.2, "upper_mark_eV": -1.7}, "Pb 6p": {"electrons_per_atom": 1.4, "centre_eV": null, "lower_mark_eV": null, "upper_mark_eV": -2.2}, "Ge 4s": {"electrons_per_atom": 1.9, "centre_eV": -6.69, "lower_mark_eV": -9.8, "upper_mark_eV": -0.9}, "Ge 4p": {"electrons_per_atom": 1.6, "centre_eV": null, "lower_mark_eV": null, "upper_mark_eV": -2.8}, "Br 4p": {"electrons_per_atom": 5.5, "centre_eV": -2.56, "lower_mark_eV": -4.1, "upper_mark_eV": -1.7}}, "shares_within_0.3_eV_of_the_valence_band_top_percent": {"Br 4p": 64, "Ge 4s": 19, "Pb 6s": 11, "Pb 6p": 3, "Ge 4p": 2, "the rest": 2}, "shares_within_0.3_eV_of_the_conduction_band_bottom_percent": {"Ge 4p": 39, "Pb 6p": 39, "Br 4p": 8, "the rest": 13}, "shares_of_the_highest_filled_state_percent": {"Br 4p": 66, "Ge 4s": 19, "Pb 6s": 12, "Pb 6p": 1, "Ge 4p": 1, "the rest": 1}, "shares_of_the_lowest_empty_state_percent": {"Pb 6p": 42, "Ge 4p": 41, "Br 4p": 5, "the rest": 12}}, "ground_state": {"method": "r²SCAN+rVV10", "program": "our DFT code", "energy_above_hull_meV_per_atom": 51, "magnetic_order": "none"}, "notes_on_the_results": {"notes": ["Part of Pb 6p lies far down, among the s bands, which pull its lower mark down to −14.9 eV, and can pull its centre too, which comes out at −4.84 eV, so neither is given as a value.", "Part of Ge 4p lies far down, among the s bands, which pull its lower mark down to −14.7 eV, and can pull its centre too, which comes out at −4.97 eV, so neither is given as a value.", "The highest energy at which K 3p holds most of the states is −13.31 eV, and the next band begins 4.35 eV above that."]}, "run_times": {"this_property": ["Our DFT code, r²SCAN+rVV10 single point with density of states (10 atoms, 4×4×4 k-mesh, 9×9×9 k-mesh for the density of states): 50 s on 16 vCPUs (Intel Xeon)."]}}